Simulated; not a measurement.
{"formula": "PdCu3Zn4", "space_group": "P4/mmm", "property": "relaxed structure and formation energy", "method": {"name": "r²SCAN", "program": "dft", "known_error": "On alloys and other crystals with few anions or none in our tests, it missed measured formation enthalpies by 0.05 eV per atom and volumes by 1.5% on average. Its competing phases and elements may have used any of our builds. Put on one zero, their energies agreed within 0.13 meV per atom in nine of ten, but about one magnetic run in fifty ended in another state."}, "notes": ["A learned potential took the relaxation's first steps, and DFT finished it. No distortion of lower symmetry was looked for, except any that an order of spins or orbitals brings, so the crystal may be unstable against one.", "The hull is built from a list of measured and predicted phases of these elements, in the same method. Most of those were relaxed by a learned potential and then loosely by DFT, which in a few left the potential's cell as it was.", "In our tests the cohesive energies of 22 transition metals missed by 0.4 eV per atom on average, and a compound carries its elements' errors in proportion.", "The states at the Fermi level are averaged over about 0.1 eV.", "A label such as Cu1 counts that element's sites, in the structure's order.", "The formation energy is relative to fcc Pd (ferromagnetic in r²SCAN, unlike the real metal; the moments lower that metal by about 10 meV per Pd atom), fcc Cu and hcp Zn."], "caution": "Some of these results are doubtful; see the notes after them.", "values": {"formation_energy_eV_per_atom": -0.216, "energy_above_hull_meV_per_atom": 15, "cohesive_energy_eV_per_atom": 2.93, "band_gap_eV": 0.0, "states_at_fermi_level_per_eV_per_atom": 0.27, "unenhanced_sommerfeld_coefficient_mJ_per_K2_per_mol_of_atoms": 0.64, "density_g_per_cm3": 9.0, "volume_Å3_per_atom": 12.88, "magnetic_order": "none", "dimensions_of_bonding": 3, "is_polar": false, "nearest_neighbours_Å": {"Cu–Zn": 2.53, "Pd–Zn": 2.59}, "neighbours": {"Pd": "8 Zn at 2.59 Å and 6 Cu (4 at 2.93 and 2 at 3.01 Å)", "Cu1": "8 Zn at 2.53 Å, 4 Cu at 2.93 Å and 2 Pd at 3.01 Å", "Cu2": "8 Zn at 2.59 Å, 4 Pd at 2.93 Å and 2 Cu at 3.01 Å", "Cu3": "8 Zn at 2.53 Å and 6 Cu (4 at 2.93 and 2 at 3.01 Å)", "Zn": "6 Cu (4 at 2.53 and 2 at 2.59 Å), 2 Pd at 2.59 Å and 5 Zn (1 at 2.91 and 4 at 2.93 Å)"}, "lowest_mixture_of_other_formulas": [{"formula": "Cu5Zn8", "space_group": "I-43m", "share_of_atoms": 0.513, "formation_energy_eV_per_atom": -0.126, "structure_is_from": "the Materials Project"}, {"formula": "PdZn", "space_group": "P4/mmm", "share_of_atoms": 0.25, "formation_energy_eV_per_atom": -0.596, "structure_is_from": "the Materials Project"}, {"formula": "Cu3Zn", "space_group": "Pm-3m", "share_of_atoms": 0.237, "formation_energy_eV_per_atom": -0.076, "structure_is_by_analogy": true}], "energy_above_that_mixture_meV_per_atom": 15}, "structure": {"cell": {"a": 4.14, "c": 6.012}, "sites": [["Pd", "1a", 0, 0, 0], ["Cu", "1b", 0, 0, 0.5], ["Cu", "1c", 0.5, 0.5, 0], ["Cu", "1d", 0.5, 0.5, 0.5], ["Zn", "4i", 0, 0.5, 0.2578]], "relaxed_in": "r²SCAN", "before_relaxation": {"source": "a calculated one from the Alexandria database", "space_group": "Pmma", "cell": {"a": 8.729, "b": 5.486, "c": 4.505}, "sites": [["Pd", "2a", 0, 0, 0], ["Cu", "2b", 0, 0.5, 0], ["Cu", "2e", 0.25, 0, 0.3846], ["Cu", "2f", 0.25, 0.5, 0.3725], ["Zn", "4h", 0, 0.2543, 0.5], ["Zn", "4k", 0.25, 0.2543, 0.882]]}}, "notes_on_the_results": {"notes": ["The crystal's relaxation moved far from the starting structure.", "The crystal's relaxation began in space group Pmma with 16 atoms in the primitive cell, and ended within 0.03 Å of the higher symmetry of space group P4/mmm.", "Another structure of this formula, one from Alexandria in space group I4/mmm, lies 1 meV per atom below the crystal, which counts as a tie, and has nearly the same volume.", "No lower state came from starting with parallel or opposed spins."]}, "run_times": {"relaxation_and_ground_state": ["The learned potential PET-MAD, first guess at the structure, which DFT may not use (16 atoms): 19 s on 4 vCPUs (Intel Xeon).", "r²SCAN single point, 16 runs: from 12 s (8 atoms, 294 k-points, light settings) to 55 s (16 atoms, 144 k-points, spin-polarised, light settings) on 4 vCPUs (Intel Xeon), summing to 7.4 min.", "r²SCAN single point, 10 runs: from 11 s (16 atoms, 180 k-points, spin-polarised, light settings) to 50 s (32 atoms, 96 k-points, spin-polarised, light settings) on 16 vCPUs, summing to 3.9 min.", "r²SCAN relaxation, 2 runs (16 atoms): 14 s (180 k-points, 5 steps) and 74 s (450 k-points, 12 steps) on 16 vCPUs (AMD EPYC).", "r²SCAN relaxation (8 atoms, 384 k-points, 4 steps): 24 s on 4 vCPUs (Intel Xeon).", "r²SCAN single point with band energies (8 atoms, 490 k-points, bands at 207 k-points): 29 s on 4 vCPUs (Intel Xeon).", "Together these used 2.0 vCPU-hours."]}}